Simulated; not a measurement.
{"fragment": "CH3CH(CH3)NCH2", "formula": "C4H9N", "face": "NiAl(110)", "about": "Part of a network of reactions for the thermal atomic layer deposition of NiAl on itself. The slab was cut from the crystal at rev-vdW-DF2's lattice (a = 2.881 Å), and is 6.2 Å thick, with its lowest 50% of atoms held and Al and Ni outermost. In rev-vdW-DF2 it had the lowest surface energy of 8 endings of 5 low-index faces that aren't polar, each in its smallest cell, at chemical potentials midway between those of the film's equilibria with its two neighbouring solids. In rev-vdW-DF2's tests of this slab with Cl, CO and an adatom, a finer k-mesh than the energies' moved an energy of adsorption by up to 0.02 eV (1.2%), a wider cell (where the site was the same) by 0.01 eV (1.1%), and more held layers by 0.04 eV (2.9%), where the percentages are of those energies' mean size.", "method": "Plane-wave PAW DFT. rev-vdW-DF2 made the structures and vibrations, from starts that learned potentials proposed, and r²SCAN+rVV10, optB88-vdW and RPBE are single points on those structures. optB88-vdW is close kin to rev-vdW-DF2, so their agreement shows little, and RPBE has no dispersion, so it binds large fragments too weakly. A star marks what is adsorbed. Each fragment is alone in its cell on a clean face, where a film that grows is crowded and rough. Energies are electronic, with no zero-point energy unless they say so. The slab is Al32Ni32, with its lowest 32 atoms held, in a cell of 0.94 nm² by 25 Å, with a dipole correction. Its k-mesh is 2×2 shifted for structures and 3×3 for energies, which are extrapolated from a Gaussian smearing of 0.2 eV. Each energy had a search for lower electronic states. rev-vdW-DF2's also tested for a magnet, and the other methods have spin only where it found one. Free molecules and solids were relaxed in rev-vdW-DF2 too, in cells and meshes of their own, and each method has one cutoff for them and the slab. Atoms count as bonded within 1.22 times the sum of their covalent radii plus 0.1 Å, and hollows of different stacking aren't told apart. Wavenumbers are with the slab held still, so by the reduced mass the stretch of a bond to one of its atoms is too low, by up to about half where that atom is much the lighter.", "search": "The learned potential PET-MAD relaxed 112 starts, which were made by docking it at random sites. It then tried 96 changes to the lowest. Another learned potential relaxed 144 more starts. DFT relaxed 5 of the proposed structures.", "known_errors": ["Against 9 binding energies of H, O and small molecules on Ru, Rh and Ir, derived from measurements, the mean absolute error was 0.33 eV (29% of the mean size) in rev-vdW-DF2, 0.49 (43%) in r²SCAN+rVV10, 0.33 (29%) in optB88-vdW and 0.29 (25%) in RPBE. In rev-vdW-DF2, all of them were too strong. RPBE's error is mostly that of NH₃ and two alkanes, which it binds too weakly or not at all. In rev-vdW-DF2, 7 differences between them of over 0.2 eV (0.61 on average) were 25% off, and 100% had the right sign. So rev-vdW-DF2 missed our pass mark (0.2 eV and 25%, with differences under 50% off and 85% right in sign). Trends between faces are barely tested. No measured case had a halogen, a precursor or a large ligand, or was on Mo or a compound.", "A random 75 early fragments were searched again, about three times as hard and from another seed. In rev-vdW-DF2 that found a state over 0.1 eV lower (3% of a mean formation energy) in 6 of them, by at most 0.8 eV. The larger ones among them had had about 50 to 65 starts on PET-MAD, where later ones have 112."], "adsorption_energy_eV": {"reaction": "CH3CH(CH3)NCH2(g) → CH3CH(CH3)NCH2*", "rev-vdW-DF2": -1.23, "r²SCAN+rVV10": -1.4, "optB88-vdW": -1.29, "RPBE": 0.0, "range": "1.40 eV, 143% of their mean size (0.17 eV without RPBE)", "signs": "too near zero to tell"}, "formation_energy_eV": {"reaction": "4 CH4(g) + NH3(g) → CH3CH(CH3)NCH2* + 5 H2(g)", "rev-vdW-DF2": 2.94, "r²SCAN+rVV10": 3.31, "optB88-vdW": 2.82, "RPBE": 4.74, "range": "1.92 eV, 56% of their mean size (0.49 eV without RPBE)", "signs": "agree"}, "desorption": {"about": "Whole, by detailed balance with an ideal gas, assuming that every collision sticks with no barrier, on 15 sites a nm². It may react sooner. The adsorbate's atoms vibrate harmonically on a rigid slab, with imaginary modes and those under 50 cm⁻¹ raised to that, which understates the entropy of what is loosely bound.", "°C": [200, 300, 400], "rev-vdW-DF2_zero_point_change_on_adsorbing_eV": 0.03, "free_energy_of_adsorption_at_10_Pa_eV": {"rev-vdW-DF2": [0.16, 0.45, 0.73], "r²SCAN+rVV10": [0.0, 0.28, 0.56], "optB88-vdW": [0.1, 0.39, 0.67]}, "log10_rate_constant_per_s": {"rev-vdW-DF2": [5.7, 7.9, 9.4], "r²SCAN+rVV10": [3.9, 6.4, 8.1], "optB88-vdW": [5.1, 7.3, 8.9], "range": [1.8, 1.5, 1.3]}, "unbound_at_this_structure_or_too_weakly_bound_for_a_rate_in": ["RPBE"]}, "in_rev-vdW-DF2": {"bonded": "C to 1 Ni; N to 2 Al", "bonds_to_the_slab_Å": {"C1–Ni(s)": [1.98], "N4–Al(s)": [2.01, 2.01]}, "own_bonds_Å": {"C1–N4": 1.48, "N4–C5": 1.5, "C5–C7": 1.52, "C5–C11": 1.52}, "bader_charge_e": -1.11, "bader_charges_e": {"C1": 0.09, "N4": -1.49, "C5": 0.3, "C7": 0.01, "C11": 0.02}, "work_function_eV": {"clean": 4.89, "with_it": 4.24}, "d_band_centre_of_the_bonded_atoms_when_clean_eV": -1.53, "largest_move_of_a_slab_atom_Å": 0.3, "wavenumbers_cm-1": "64 80 86 169 190 220 235 256 273 395 485 502 599 671 782 882 897 924 955 1063 1112 1123 1139 1151 1300 1315 1346 1364 1424 1429 1435 1444 1449 2840 2919 2927 2930 2973 2993 2994 3007 3012", "poses_and_their_eV_above_it_on_the_structures_mesh": [["C to 1 Ni; N to 2 Al", 0.0], ["C to 1 Al; N to 1 Al and 1 Ni", 0.04], ["C to 1 Al and 1 Ni; N to 1 Al and 1 Ni", 0.06]], "structure_Å": "C1 0.00 0.00 1.76; H2 0.79 0.54 2.31; H3 -0.25 -0.93 2.31; N4 -1.19 0.84 1.51; C5 -1.93 1.37 2.70; H6 -2.76 1.97 2.26; C7 -2.54 0.25 3.53; H8 -1.77 -0.39 3.98; H9 -3.15 0.66 4.35; H10 -3.20 -0.39 2.91; C11 -1.07 2.31 3.54; H12 -0.67 3.13 2.93; H13 -0.22 1.78 4.00; H14 -1.66 2.75 4.35; Ni(s) 0.53 -0.37 -0.11; Al(s) -2.17 -0.17 0.09; Al(s) -0.56 2.11 0.09"}, "run_times": ["a search for a fragment's poses with the learned potential PET-MAD (78 atoms): 560 s on 16 vCPUs (AMD EPYC).", "relaxations with a learned potential, and not DFT (78 atoms): 25 s on one shared H100.", "rev-vdW-DF2 relaxation of a slab, 6 runs (64 to 78 atoms): 23 to 288 s each on 16 vCPUs (AMD EPYC).", "rev-vdW-DF2 single point on a slab, with a search for lower electronic states, 4 runs (64 to 78 atoms): 12 to 259 s each on 16 vCPUs (AMD EPYC).", "r²SCAN+rVV10 single point on a slab, with a search for lower electronic states, 2 runs (64 to 78 atoms): 68 to 136 s each on 16 vCPUs (AMD EPYC).", "optB88-vdW single point on a slab, with a search for lower electronic states, 2 runs (64 to 78 atoms): 25 to 55 s each on 16 vCPUs (AMD EPYC).", "RPBE single point on a slab, with a search for lower electronic states, 2 runs (64 to 78 atoms): 17 to 37 s each on 16 vCPUs (AMD EPYC).", "rev-vdW-DF2 force constants of an adsorbate by finite differences in the DFT code, 3 runs (78 atoms): 311 to 406 s each on 16 vCPUs (AMD EPYC)."]}